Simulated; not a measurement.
{"formula": "Sc2TeSe", "space_group": "R3m", "property": "electron–phonon coupling and superconductivity", "method": {"name": "An attempt at harmonic phonons and their coupling to the electrons by linear response in r²SCAN, without spin–orbit coupling, and then at the isotropic Eliashberg equations, with an assumed μ* of 0.13, the conventional value (arXiv:cond-mat/9604124), which we take at the phonons' root mean square energy", "program": "dft"}, "notes": ["The DFT code relaxed the crystal again in r²SCAN, where its volume is the same. Linear response gave its harmonic phonons and their coupling to the electrons, on a mesh that stands for a supercell 11 Å wide. The electrons' smearing of 0.4 eV, with which the phonons were calculated, can hide a weak charge-density wave. For the sums over the Fermi surface, the phonons and their coupling were interpolated onto a much denser mesh.", "With an eighth of the points on the mesh for the Fermi surface, λ comes out within 1%. The full mesh's density of states is within 3% of the converged one. The phonons' own mesh wasn't refined. At q = (0, 0, 1.5) and q = (0.5, 0, 0.5) in the reciprocal axes of the cell that is given, where a distortion would double the primitive cell, the phonons are merely interpolated, so an instability there could be missed."], "caution": "Some of these results are doubtful; see the notes after them.", "structure": {"cell": {"a": 3.899, "c": 20.664}, "sites": [["Sc", "3a", 0, 0, 0], ["Sc", "3a", 0, 0, 0.1879], ["Te", "3a", 0, 0, 0.4258], ["Se", "3a", 0, 0, 0.5966]], "relaxed_in": "r²SCAN", "starting_structure": "a calculated one from the Alexandria database"}, "values": {"electron_phonon_coupling_lambda": null, "superconducting_temperature_K": null}, "ground_state": {"method": "r²SCAN", "program": "dft", "energy_above_hull_meV_per_atom": 43, "magnetic_order": "none"}, "notes_on_the_results": {"notes": ["No value is given. It is a semimetal or a poor metal, with a plasma energy of 0.8 eV in r²SCAN, whose few carriers depend too much on the functional and the mesh.", "The run's numbers follow all the same. They may be far off.", "Coupling: λ = 0.06, with 0.09 states per eV per atom at r²SCAN's Fermi level. The density of states is averaged over much less than 0.1 eV, and a mean over that range differs from it. The phonons that couple have a logarithmic mean of 17.8 meV and a root mean square of 21.2 meV, so λ⟨ω²⟩ = 25 meV². That product goes inversely as the mass of the atoms that move, so it weighs light atoms most, and compares the strength of scattering only between crystals of like masses. The highest phonon is 31.2 meV.", "Phonons under 22.6 meV give half of λ. By wavevector, the 12% of the zone that couples most strongly gives half. The three lowest of the 12 branches give 26%. By the atoms that move, Sc gives 0.03, Te gives 0.01 and Se gives 0.01.", "Transition: the isotropic Eliashberg equations give none down to 0.1 K with an assumed repulsion of μ* = 0.13, or even 0.10.", "The coupling makes the electrons 1 + λ = 1.06 times as heavy, and with that their heat capacity over the temperature is γ = 0.92 mJ/(mol K²) per formula unit. The bands alone give a plasma energy of E = 0.8 eV and a Fermi speed of v = 0.26 × 10⁶ m/s, in the mean over directions. With no isotropic transition, no gap, penetration depth or coherence length is given.", "The remaining notes are on the crystal's structure and ground state.", "The crystal lies 43 meV per atom above another structure of this formula, one built by analogy with a form of Sc₂CTe, in space group P6_3/mmc.", "The ground state's bands, in r²SCAN, touch or overlap only slightly, and that functional can close a real gap."], "on_the_method": {"known_error": "In our tests on 39 superconductors it gave 0.3 to 5.5 times the measured transition temperature, and typically 1.3 times, on 20 its λ was typically 1.5 times the value inferred from experiment, and a few metals that hardly superconduct, or don't, got transitions of up to 12 K. Those runs had passed the checks that this one failed."}}, "run_times": {"this_property": ["r²SCAN single point (4 atoms, 108 k-points): 6 s on 4 vCPUs (AMD EPYC).", "r²SCAN relaxation (4 atoms, 500 k-points, 2 steps): 11 s on 4 vCPUs (AMD EPYC).", "r²SCAN relaxation (4 atoms, 2,916 k-points, 2 steps): 14 s on 16 vCPUs (AMD EPYC).", "r²SCAN DFPT electron–phonon coupling with its ground state, Boltzmann resistivity and Eliashberg equations (4 atoms, 432 k-points, 16-point q-mesh, 8,192-point fine k- and q-mesh): 11 min on 16 vCPUs (AMD EPYC).", "Together these used 3.1 vCPU-hours."]}}